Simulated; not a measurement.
{"formula": "K3ClF6", "space_group": "P2_1/c", "property": "orbital make-up of the electronic states", "method": {"name": "r²SCAN, with Löwdin's projections of the states", "program": "our DFT code", "known_error": "In our tests on 61 crystals, our DFT code and VASP agreed within 0.05 eV on a centre and 1 point on a share nine times in ten, but another choice of orbitals often changes a share by 10 to 60% of itself, and typically moves a centre by 0.1 eV, or by 0.3 for an early metal's d and 0.7 for a metal's p."}, "notes": ["Our DFT code projects the states on free atoms' orbitals, made orthogonal by Löwdin's method, and our own script averages over energy, so counts and shares are approximate.", "A shell's centre is the mean energy of the middle 80% of its filled states, over all its element's atoms, and its marks are the means around their 10% and 90% points. Its count includes its share of the bonds, so a formally empty shell has one too.", "What a shell has below the lowest energy that is counted, as in the 2s bands of N, O and F, is left out, so its count can be short.", "Energies are from the valence-band top, and states are counted down to −12 eV, or −17 for K 3p. A shell may have gaps between its marks, so its centre is a mean and needn't be a level. Weight in a distant band can pull a mark far out, and the centre too.", "The shares of the highest filled and the lowest empty state are means over any states that are degenerate with them. Those within 0.3 eV can differ, since a flatter band nearby can outweigh that state.", "The rest of the states lies in shells that aren't named, such as most elements' outer s, or in no orbital, as between the atoms. Most metals' empty p shells aren't projected on, so their neighbours' counts and shares take in part of that weight.", "The remaining notes are on the crystal's structure and ground state.", "The gap of a halide in r²SCAN is typically 25 to 35% too narrow, by our tests."], "values": {"filled_shells": {"K 3p": {"electrons_per_atom": 6.0, "centre_eV": -10.19, "lower_mark_eV": -10.6, "upper_mark_eV": -9.9}, "Cl 3p": {"electrons_per_atom": 3.5, "centre_eV": -5.45, "lower_mark_eV": -7.7, "upper_mark_eV": -1.0}, "F 2p": {"electrons_per_atom": 5.6, "centre_eV": -2.23, "lower_mark_eV": -5.6, "upper_mark_eV": -0.1}}, "shares_within_0.3_eV_of_the_valence_band_top_percent": {"F 2p": 97, "the rest": 3}, "shares_within_0.3_eV_of_the_conduction_band_bottom_percent": {"Cl 3p": 52, "F 2p": 42, "the rest": 6}, "shares_of_the_highest_filled_state_percent": {"F 2p": 97, "the rest": 3}, "shares_of_the_lowest_empty_state_percent": {"Cl 3p": 51, "F 2p": 41, "the rest": 8}}, "structure": {"cell": {"a": 4.155, "b": 6.807, "c": 13.551, "beta": 104.02}, "sites": [["K", "2a", 0, 0, 0], ["K", "4e", 0.2062, 0.1556, 0.7318], ["Cl", "2d", 0.5, 0, 0.5], ["F", "4e", 0.1469, 0.1223, 0.418], ["F", "4e", 0.2336, 0.5149, 0.6886], ["F", "4e", 0.3936, 0.7289, 0.9297]], "relaxed_in": "r²SCAN", "starting_structure": "a calculated one from the Alexandria database"}, "ground_state": {"method": "r²SCAN", "program": "our DFT code", "energy_above_hull_meV_per_atom": 39, "magnetic_order": "none"}, "notes_on_the_results": {"notes": ["The highest energy at which K 3p holds most of the states is −9.88 eV, and the next band begins 2.20 eV above that."]}, "run_times": {"this_property": ["Our DFT code, r²SCAN single point with density of states (20 atoms, 72 k-points, 560-point k-mesh for the density of states): 22 s on 16 vCPUs (AMD EPYC)."]}}